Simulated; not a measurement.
{"subject": "A step of wet etching: the Ge–O bond of Ge(OH)₃–OSiH₃, attacked in water by H₃PO₄, with 6 further water molecules", "context": "The cluster is a free molecule that stands for one site of SiGe's oxide, with no lattice to hold it. The etchant is met in hot phosphoric acid. Clusters and etchants are crossed systematically, so this needn't be a workable etch, and one step's rate isn't a film's etch rate.", "cluster_smiles": "[OH][Ge:1]([OH])([OH])[O:2][SiH3]", "etchant_smiles": "[OH:3]P(O)(O)=O", "numbered_atoms": "1 is the centre, 2 leaves it, and 3 or an atom like it attacks. Protons on N, O, S and halogens are free to move, so the names are of the starting forms.", "total_charge": 0, "method": {"search": "A learned potential (OrbMol-v2), with a correction for the solvent that we fitted to DFT, searched at random for the complexes, intermediates and saddles, with protons passing directly or by way of the other molecules. It kept only paths on which the named etchant breaks the named bond, though a water may bind the centre too, and which leave the cluster's other bonds whole. So an attack by another of the molecules, on another bond or on a capping group may be faster. Most of that search ran on a quicker network that we taught to copy the potential, which then refined the lowest. All structures are closed shells, so no path by way of radicals, or of the solid's own electrons and holes, was searched.", "structures_and_vibrations": "B3LYP-D4 in PySCF, in a C-PCM continuum of water with SMD's radii (but at least 2 Å for metals), then converged the lowest candidates, followed each saddle downhill to both its ends by relaxations in short steps, and gave the vibrations, by differences of its forces. Its basis is def2-SVP on H to F, and def2-TZVP on heavier atoms without the main groups' f functions, with diffuse functions on N, chalcogens and halogens. Every structure, vibration and energy here is from DFT or beyond. ", "energies": "Final energies are single points by PySCF, in the def2-TZVPD basis with density fitting, in SMD's continuum of water at 25 °C, with SMD18's radii for Br and I and at least 2 Å for each metal. Elements past Kr have def2's scalar-relativistic core potentials, and there is no other relativity, no spin–orbit coupling and no counterpoise correction. The second continuum is C-PCM, with 1.2 times the van der Waals radii (1.32 Å for H, and at least 2.4 Å for metals) and no surface tensions. The values in a vacuum are on the same structures. There most ions with two or more negative charges don't bind their last electrons, which only the basis holds in. CCSD(T) is a composite estimate of its basis limit in a vacuum, with ωB97M-V's solvation energy added: Hartree–Fock in quadruple zeta, MP2's correlation extrapolated from triple and quadruple zeta (both by PySCF), and Psi4's DLPNO-CCSD(T) less its local MP2 in triple zeta, with its normal cut-offs, but for a tight one on pairs and looser ones on triples. The bases are jun-cc-pV(n+d)Z for H, B to F and Al to Cl, cc-pwCVnZ for the d block, and aug-cc-pwCVnZ less its highest diffuse shell for the heavier p block, with core potentials from Cu on. The d block's outer cores and the heavier p block's d shells are correlated, and other cores are frozen. On 14 small reactions of ours, the local approximation was 0.014 eV (0.6% of their mean size) from canonical CCSD(T) on average, and at most 0.04 eV (3%), and bound every complex a little too weakly.", "charges_and_bond_orders": "Charges, Wiberg's bond orders (both in intrinsic atomic orbitals) and frontier levels are ωB97M-V's in SMD. Atoms are numbered by their lines in that point's own structure, and angles are in degrees.", "free_energies": "A free energy adds to each method's energy the zero-point and thermal terms of a rigid rotor and harmonic oscillator, with Grimme's free-rotor entropy for soft modes, at 1 mol/L. Each state is the lowest arrangement that was found for it, with no symmetry number or entropy of conformers, so values are for one bond. Changes of conformer and of hydrogen bonds, the moves of protons away from an intermediate's centre or within the reactants' and products' complexes, and a metal's uptake of water are all taken to be fast.", "barriers_and_rates": "The barrier is the largest rise in free energy along the path, from the separate reactants, their complex, or any intermediate that is reached before that rise's top. B3LYP-D4, with estimated thermal terms, judges which minima off the path are so reached. But where such a minimum seemed deep enough to raise the barrier, and its way in lay within about 30 kJ/mol of that top, ωB97M-V at 25 °C settles it for all methods. Every method's barrier is along the path that is lowest by ωB97M-V, which needn't be its own lowest. Rates are Eyring's, with no tunnelling or recrossing. The continuum is that of pure water at 25 °C at every temperature, which is a rough stand-in for a hot or concentrated bath, and its own entropy is counted in the energy. Bringing molecules together costs a gas's entropy here, so a barrier from the separate reactants probably grows too fast with temperature, by roughly 15 kJ/mol in 100 K, and these rates give no reliable activation energy."}, "known_errors": "These calculations missed their check against measurements, in every method. On 31 measured rates of molecules in water, ωB97M-V's barriers are 13 kJ/mol (17%) off on average, which is over a hundredfold in rate. It orders 49 of 53 clearly different pairs of molecules' rates rightly, but its differences are about as far off as the measured ones are large. Against 19 etch rates of Si, Ge and their compounds, each taken as one site's barrier, it's 27 kJ/mol (30%) off, and orders only 16 of 21 clear pairs rightly, so it doesn't predict selectivities. Its 22 activation energies are 30 kJ/mol (51%) too low on average. No molecule tested an oxidation, fluoride's attack on Si, or any bond of Si or Ge but Si–O, and nothing tested HfO₂, ZrO₂, a low-k film or any III–V compound but AlN. In our own tests, three new searches in place of the one, with an earlier and less thorough way of following them up, moved 102 barriers by 4 kJ/mol (6%) on average, 13 of them by over 10, and by at most 26. Converging and vibrating the structures again in a triple-zeta basis on every atom moved 21 smaller cases' barriers by 1.2 kJ/mol (1.4%) on average, and by at most 4. The forces leave out the grid's response. Adding it, on a finer grid, moved 34 structures' free energies by 0.3 kJ/mol on average (0.4% of a typical barrier), and by at most 3.", "separate_reactants": {"about": "The zero of every level is the cluster alone at 1 mol/L, and the etchant together with its waters at 1 mol/L, each in the continuum.", "cluster": {"centre": "Ge2", "centre's_charge": 1.8, "centre's_neighbours": [{"atoms": "Ge2–O5", "group": "O(Si), which leaves", "length_ang": 1.762, "bond_order": 0.74, "charge": -0.98, "hydrogen_bonds_accepted": 0}, {"atoms": "Ge2–O1", "group": "OH", "length_ang": 1.772, "bond_order": 0.78, "charge": -0.86, "hydrogen_bonds_accepted": 0, "angle_from_the_leaving_atom": 102}, {"atoms": "Ge2–O3", "group": "OH", "length_ang": 1.771, "bond_order": 0.78, "charge": -0.87, "hydrogen_bonds_accepted": 0, "angle_from_the_leaving_atom": 113}, {"atoms": "Ge2–O4", "group": "OH", "length_ang": 1.771, "bond_order": 0.78, "charge": -0.87, "hydrogen_bonds_accepted": 0, "angle_from_the_leaving_atom": 112}], "highest_filled_eV": -11.138, "lowest_empty_eV": 0.47, "imaginary_modes_counted_as_real_per_cm": ["2i"]}, "etchant_with_its_waters": {"molecules": "H₃PO₄ + 6 H₂O", "highest_filled_eV": -11.023}}, "mechanism": "associative: the centre takes a new group, and the bond breaks afterwards", "lowest_path_found": [{"point": "the reactants' complex", "molecules": "GeSiH₆O₄ + H₃PO₄ + 6 H₂O", "free_energy_at_25_C_kJ_per_mol": {"ωB97M-V": 23.2, "PBE0-D3(BJ)": 17.1, "r²SCAN-D4": 14.1, "LC-ωPBE-D3(BJ)": 25.6, "ωB97M-V in C-PCM": 30.2}, "energy_without_thermal_terms_by_ωB97M-V_kJ_per_mol": -56.9, "centre": "Ge2", "centre's_charge": 1.78, "centre's_neighbours": [{"atoms": "Ge2–O5", "group": "O(Si), which leaves", "length_ang": 1.763, "bond_order": 0.75, "charge": -0.97, "hydrogen_bonds_accepted": 0}, {"atoms": "Ge2–O1", "group": "OH", "length_ang": 1.775, "bond_order": 0.76, "charge": -0.85, "hydrogen_bonds_accepted": 1, "angle_from_the_leaving_atom": 108}, {"atoms": "Ge2–O3", "group": "OH", "length_ang": 1.773, "bond_order": 0.78, "charge": -0.85, "hydrogen_bonds_accepted": 1, "angle_from_the_leaving_atom": 107}, {"atoms": "Ge2–O4", "group": "OH", "length_ang": 1.77, "bond_order": 0.78, "charge": -0.85, "hydrogen_bonds_accepted": 1, "angle_from_the_leaving_atom": 109}]}, {"point": "saddle 1", "what": "Between the two ends of its descents, Ge2–O7 forms.", "unstable_mode_per_cm": "65i", "that_mode_mostly_changes": ["Ge2–O7"], "free_energy_at_25_C_kJ_per_mol": {"ωB97M-V": 45.6, "PBE0-D3(BJ)": 45.7, "r²SCAN-D4": 40.1, "LC-ωPBE-D3(BJ)": 47.6, "ωB97M-V in C-PCM": 52.6}, "energy_without_thermal_terms_by_ωB97M-V_kJ_per_mol": -31.8, "centre": "Ge2", "centre's_charge": 1.77, "centre's_neighbours": [{"atoms": "Ge2–O5", "group": "O(Si), which leaves", "length_ang": 1.79, "bond_order": 0.69, "charge": -0.96, "hydrogen_bonds_accepted": 1}, {"atoms": "Ge2–O1", "group": "OH", "length_ang": 1.774, "bond_order": 0.78, "charge": -0.82, "hydrogen_bonds_accepted": 1, "angle_from_the_leaving_atom": 112}, {"atoms": "Ge2–O3", "group": "OH", "length_ang": 1.789, "bond_order": 0.75, "charge": -0.88, "hydrogen_bonds_accepted": 0, "angle_from_the_leaving_atom": 105}, {"atoms": "Ge2–O4", "group": "OH", "length_ang": 1.783, "bond_order": 0.75, "charge": -0.83, "hydrogen_bonds_accepted": 1, "angle_from_the_leaving_atom": 111}, {"atoms": "Ge2–O7", "group": "O(P)", "length_ang": 2.532, "bond_order": 0.14, "charge": -0.99, "hydrogen_bonds_accepted": 1, "angle_from_the_leaving_atom": 82}]}, {"point": "intermediate 1", "what": "an adduct", "molecules": "GeSiH₈PO₈⁻ + H₃O⁺ + 5 H₂O", "free_energy_at_25_C_kJ_per_mol": {"ωB97M-V": 24.8, "PBE0-D3(BJ)": 28.0, "r²SCAN-D4": 16.0, "LC-ωPBE-D3(BJ)": 29.3, "ωB97M-V in C-PCM": 28.4}, "energy_without_thermal_terms_by_ωB97M-V_kJ_per_mol": -59.9, "centre": "Ge2", "centre's_charge": 1.73, "centre's_neighbours": [{"atoms": "Ge2–O5", "group": "O(Si), which leaves", "length_ang": 1.846, "bond_order": 0.61, "charge": -1.01, "hydrogen_bonds_accepted": 0}, {"atoms": "Ge2–O1", "group": "OH", "length_ang": 1.802, "bond_order": 0.71, "charge": -0.84, "hydrogen_bonds_accepted": 1, "angle_from_the_leaving_atom": 93}, {"atoms": "Ge2–O3", "group": "OH", "length_ang": 1.813, "bond_order": 0.69, "charge": -0.83, "hydrogen_bonds_accepted": 1, "angle_from_the_leaving_atom": 95}, {"atoms": "Ge2–O4", "group": "OH", "length_ang": 1.807, "bond_order": 0.7, "charge": -0.84, "hydrogen_bonds_accepted": 1, "angle_from_the_leaving_atom": 94}, {"atoms": "Ge2–O7", "group": "O(P)", "length_ang": 1.978, "bond_order": 0.43, "charge": -0.96, "hydrogen_bonds_accepted": 1, "angle_from_the_leaving_atom": 177}]}, {"point": "saddle 2", "what": "Between the two ends of its descents, H26 moves from O10 to O5.", "unstable_mode_per_cm": "546i", "that_mode_mostly_changes": ["O10–H26", "O5–H26"], "free_energy_at_25_C_kJ_per_mol": {"ωB97M-V": 46.0, "PBE0-D3(BJ)": 40.6, "r²SCAN-D4": 29.3, "LC-ωPBE-D3(BJ)": 43.9, "ωB97M-V in C-PCM": 55.6}, "energy_without_thermal_terms_by_ωB97M-V_kJ_per_mol": -30.7, "centre": "Ge2", "centre's_charge": 1.74, "centre's_neighbours": [{"atoms": "Ge2–O5", "group": "OH(Si), which leaves", "length_ang": 1.975, "bond_order": 0.43, "charge": -0.88, "hydrogen_bonds_accepted": 0}, {"atoms": "Ge2–O1", "group": "OH", "length_ang": 1.803, "bond_order": 0.71, "charge": -0.83, "hydrogen_bonds_accepted": 1, "angle_from_the_leaving_atom": 86}, {"atoms": "Ge2–O3", "group": "OH", "length_ang": 1.852, "bond_order": 0.64, "charge": -0.86, "hydrogen_bonds_accepted": 1, "angle_from_the_leaving_atom": 177}, {"atoms": "Ge2–O4", "group": "OH", "length_ang": 1.801, "bond_order": 0.72, "charge": -0.82, "hydrogen_bonds_accepted": 1, "angle_from_the_leaving_atom": 86}, {"atoms": "Ge2–O11", "group": "O(P)", "length_ang": 1.828, "bond_order": 0.62, "charge": -0.95, "hydrogen_bonds_accepted": 0, "angle_from_the_leaving_atom": 88}], "other_changing_bonds": [{"atoms": "O5–H26", "length_ang": 1.17, "bond_order": 0.44}, {"atoms": "O10–H26", "length_ang": 1.238, "bond_order": 0.38}]}, {"point": "intermediate 2", "what": "an adduct", "molecules": "GeSiH₈PO₈⁻ + H₃O⁺ + 5 H₂O", "free_energy_at_25_C_kJ_per_mol": {"ωB97M-V": 44.7, "PBE0-D3(BJ)": 39.9, "r²SCAN-D4": 31.9, "LC-ωPBE-D3(BJ)": 42.3, "ωB97M-V in C-PCM": 49.2}, "energy_without_thermal_terms_by_ωB97M-V_kJ_per_mol": -35.0, "centre": "Ge2", "centre's_charge": 1.75, "centre's_neighbours": [{"atoms": "Ge2–O5", "group": "OH(Si), which leaves", "length_ang": 2.036, "bond_order": 0.38, "charge": -0.84, "hydrogen_bonds_accepted": 0}, {"atoms": "Ge2–O1", "group": "OH", "length_ang": 1.798, "bond_order": 0.72, "charge": -0.83, "hydrogen_bonds_accepted": 1, "angle_from_the_leaving_atom": 83}, {"atoms": "Ge2–O3", "group": "OH", "length_ang": 1.843, "bond_order": 0.65, "charge": -0.86, "hydrogen_bonds_accepted": 1, "angle_from_the_leaving_atom": 176}, {"atoms": "Ge2–O4", "group": "OH", "length_ang": 1.796, "bond_order": 0.73, "charge": -0.83, "hydrogen_bonds_accepted": 1, "angle_from_the_leaving_atom": 84}, {"atoms": "Ge2–O11", "group": "O(P)", "length_ang": 1.809, "bond_order": 0.65, "charge": -0.95, "hydrogen_bonds_accepted": 0, "angle_from_the_leaving_atom": 88}]}, {"point": "saddle 3", "what": "Between the two ends of its descents, Ge2–O5 breaks.", "unstable_mode_per_cm": "76i", "that_mode_mostly_changes": ["Ge2–O5"], "free_energy_at_25_C_kJ_per_mol": {"ωB97M-V": 51.0, "PBE0-D3(BJ)": 50.1, "r²SCAN-D4": 43.4, "LC-ωPBE-D3(BJ)": 52.8, "ωB97M-V in C-PCM": 63.4}, "energy_without_thermal_terms_by_ωB97M-V_kJ_per_mol": -31.4, "centre": "Ge2", "centre's_charge": 1.77, "centre's_neighbours": [{"atoms": "Ge2–O5", "group": "OH(Si), which leaves", "length_ang": 2.535, "bond_order": 0.14, "charge": -0.89, "hydrogen_bonds_accepted": 0}, {"atoms": "Ge2–O1", "group": "OH", "length_ang": 1.803, "bond_order": 0.7, "charge": -0.81, "hydrogen_bonds_accepted": 2, "angle_from_the_leaving_atom": 178}, {"atoms": "Ge2–O3", "group": "OH", "length_ang": 1.78, "bond_order": 0.76, "charge": -0.81, "hydrogen_bonds_accepted": 1, "angle_from_the_leaving_atom": 77}, {"atoms": "Ge2–O4", "group": "OH", "length_ang": 1.772, "bond_order": 0.79, "charge": -0.83, "hydrogen_bonds_accepted": 1, "angle_from_the_leaving_atom": 76}, {"atoms": "Ge2–O11", "group": "O(P)", "length_ang": 1.768, "bond_order": 0.7, "charge": -0.94, "hydrogen_bonds_accepted": 0, "angle_from_the_leaving_atom": 84}]}, {"point": "the products' complex", "molecules": "GeH₄PO₇⁻ + SiH₄O + H₃O⁺ + 5 H₂O", "free_energy_at_25_C_kJ_per_mol": {"ωB97M-V": 32.5, "PBE0-D3(BJ)": 24.0, "r²SCAN-D4": 21.9, "LC-ωPBE-D3(BJ)": 30.6, "ωB97M-V in C-PCM": 51.4}, "energy_without_thermal_terms_by_ωB97M-V_kJ_per_mol": -47.2, "centre": "Ge2", "centre's_charge": 1.8, "centre's_neighbours": [{"atoms": "Ge2–O5", "group": "OH(Si), which leaves", "length_ang": 4.603, "bond_order": 0, "charge": -0.92, "hydrogen_bonds_accepted": 1}, {"atoms": "Ge2–O1", "group": "OH", "length_ang": 1.775, "bond_order": 0.77, "charge": -0.84, "hydrogen_bonds_accepted": 1}, {"atoms": "Ge2–O3", "group": "OH", "length_ang": 1.755, "bond_order": 0.83, "charge": -0.87, "hydrogen_bonds_accepted": 0}, {"atoms": "Ge2–O4", "group": "OH", "length_ang": 1.767, "bond_order": 0.79, "charge": -0.85, "hydrogen_bonds_accepted": 1}, {"atoms": "Ge2–O11", "group": "O(P)", "length_ang": 1.784, "bond_order": 0.68, "charge": -0.95, "hydrogen_bonds_accepted": 0}]}], "barrier": {"at_25_C_kJ_per_mol": {"ωB97M-V": 51.0, "PBE0-D3(BJ)": 50.1, "r²SCAN-D4": 43.4, "LC-ωPBE-D3(BJ)": 52.8, "ωB97M-V in C-PCM": 63.4}, "range_over_the_methods_kJ_per_mol": 20.0, "that_range_as_percent_of_ωB97M-V's_barrier": 39, "by_ωB97M-V_it_runs": "from the separate reactants to saddle 3", "its_parts_by_ωB97M-V_kJ_per_mol": {"energy_in_a_vacuum": -28.7, "the_continuum": -2.6, "zero_point_energy": 15.7, "thermal_enthalpy": -5.4, "minus_T_times_entropy": 72.1}, "the_same_rise_by_the_structures'_B3LYP-D4_kJ_per_mol": 35.9}, "rates": [{"celsius": 25, "barrier_by_ωB97M-V_kJ_per_mol": 51.0, "log10_of_the_rate_per_second_with_1_mol_per_L_of_etchant": {"ωB97M-V": 3.9, "PBE0-D3(BJ)": 4.0, "r²SCAN-D4": 5.2, "LC-ωPBE-D3(BJ)": 3.5, "ωB97M-V in C-PCM": 1.7}, "log10_of_the_dilute_rate_constant_from_the_separate_reactants_by_ωB97M-V_L_per_mol_s": 3.9}, {"celsius": 80, "barrier_by_ωB97M-V_kJ_per_mol": 64.0, "log10_of_the_rate_per_second_with_1_mol_per_L_of_etchant": {"ωB97M-V": 3.4, "PBE0-D3(BJ)": 3.5, "r²SCAN-D4": 4.5, "LC-ωPBE-D3(BJ)": 3.1, "ωB97M-V in C-PCM": 1.6}}, {"celsius": 160, "barrier_by_ωB97M-V_kJ_per_mol": 83.0, "log10_of_the_rate_per_second_with_1_mol_per_L_of_etchant": {"ωB97M-V": 2.9, "PBE0-D3(BJ)": 3.1, "r²SCAN-D4": 3.9, "LC-ωPBE-D3(BJ)": 2.7, "ωB97M-V in C-PCM": 1.5}}], "another_path": {"mechanism": "associative: the centre takes a new group, and the bond breaks afterwards", "points": ["the reactants' complex", "saddle 1", "intermediate 1", {"point": "saddle 4", "what": "Between the two ends of its descents, Ge2–O5 breaks and H26 moves from O10 to O5.", "unstable_mode_per_cm": "532i", "that_mode_mostly_changes": ["O10–H26", "O5–H26"], "free_energy_at_25_C_kJ_per_mol": {"ωB97M-V": 54.0, "PBE0-D3(BJ)": 49.7, "r²SCAN-D4": 38.5, "LC-ωPBE-D3(BJ)": 54.0, "ωB97M-V in C-PCM": 63.1}, "energy_without_thermal_terms_by_ωB97M-V_kJ_per_mol": -21.2, "centre": "Ge2", "centre's_charge": 1.74, "centre's_neighbours": [{"atoms": "Ge2–O5", "group": "OH(Si), which leaves", "length_ang": 2.073, "bond_order": 0.38, "charge": -0.89, "hydrogen_bonds_accepted": 0}, {"atoms": "Ge2–O1", "group": "OH", "length_ang": 1.798, "bond_order": 0.73, "charge": -0.83, "hydrogen_bonds_accepted": 1, "angle_from_the_leaving_atom": 87}, {"atoms": "Ge2–O3", "group": "OH", "length_ang": 1.782, "bond_order": 0.77, "charge": -0.85, "hydrogen_bonds_accepted": 0, "angle_from_the_leaving_atom": 91}, {"atoms": "Ge2–O4", "group": "OH", "length_ang": 1.86, "bond_order": 0.6, "charge": -0.81, "hydrogen_bonds_accepted": 2, "angle_from_the_leaving_atom": 173}, {"atoms": "Ge2–O11", "group": "O(P)", "length_ang": 1.804, "bond_order": 0.65, "charge": -0.95, "hydrogen_bonds_accepted": 0, "angle_from_the_leaving_atom": 87}], "other_changing_bonds": [{"atoms": "O5–H26", "length_ang": 1.155, "bond_order": 0.47}, {"atoms": "O10–H26", "length_ang": 1.273, "bond_order": 0.36}]}, "the products' complex"], "barrier_at_25_C_kJ_per_mol": {"ωB97M-V": 54.0, "PBE0-D3(BJ)": 49.7, "r²SCAN-D4": 40.1, "LC-ωPBE-D3(BJ)": 54.0, "ωB97M-V in C-PCM": 63.1}}, "other_minima": [{"point": "intermediate 3", "what": "an adduct", "molecules": "GeSiH₉PO₈ + 6 H₂O", "free_energy_at_25_C_kJ_per_mol": {"ωB97M-V": 28.6, "PBE0-D3(BJ)": 31.1, "r²SCAN-D4": 24.3, "LC-ωPBE-D3(BJ)": 32.4, "ωB97M-V in C-PCM": 32.1}, "energy_without_thermal_terms_by_ωB97M-V_kJ_per_mol": -53.2, "centre": "Ge2", "centre's_charge": 1.75, "centre's_neighbours": [{"atoms": "Ge2–O5", "group": "O(Si), which leaves", "length_ang": 1.864, "bond_order": 0.58, "charge": -0.97, "hydrogen_bonds_accepted": 1}, {"atoms": "Ge2–O1", "group": "OH₂", "length_ang": 2.029, "bond_order": 0.4, "charge": -0.7, "hydrogen_bonds_accepted": 0, "angle_from_the_leaving_atom": 177}, {"atoms": "Ge2–O3", "group": "OH", "length_ang": 1.784, "bond_order": 0.75, "charge": -0.88, "hydrogen_bonds_accepted": 0, "angle_from_the_leaving_atom": 95}, {"atoms": "Ge2–O4", "group": "OH", "length_ang": 1.782, "bond_order": 0.78, "charge": -0.86, "hydrogen_bonds_accepted": 0, "angle_from_the_leaving_atom": 95}, {"atoms": "Ge2–O10", "group": "O(P)", "length_ang": 1.828, "bond_order": 0.6, "charge": -0.94, "hydrogen_bonds_accepted": 0, "angle_from_the_leaving_atom": 93}]}], "ways_into_side_wells": [{"from": "intermediate 1", "to": "intermediate 3", "point": "saddle 5", "what": "Between the two ends of its descents, H30 moves from O13 to O1.", "unstable_mode_per_cm": "616i", "that_mode_mostly_changes": ["O13–H30", "O1–H30"], "free_energy_at_25_C_kJ_per_mol": {"ωB97M-V": 28.8, "PBE0-D3(BJ)": 31.7, "r²SCAN-D4": 17.9, "LC-ωPBE-D3(BJ)": 32.3, "ωB97M-V in C-PCM": 39.7}, "energy_without_thermal_terms_by_ωB97M-V_kJ_per_mol": -50.6, "centre": "Ge2", "centre's_charge": 1.73, "centre's_neighbours": [{"atoms": "Ge2–O5", "group": "O(Si), which leaves", "length_ang": 1.86, "bond_order": 0.58, "charge": -0.98, "hydrogen_bonds_accepted": 1}, {"atoms": "Ge2–O1", "group": "OH₂", "length_ang": 1.979, "bond_order": 0.46, "charge": -0.73, "hydrogen_bonds_accepted": 1, "angle_from_the_leaving_atom": 173}, {"atoms": "Ge2–O3", "group": "OH", "length_ang": 1.8, "bond_order": 0.73, "charge": -0.83, "hydrogen_bonds_accepted": 1, "angle_from_the_leaving_atom": 91}, {"atoms": "Ge2–O4", "group": "OH", "length_ang": 1.792, "bond_order": 0.75, "charge": -0.84, "hydrogen_bonds_accepted": 1, "angle_from_the_leaving_atom": 93}, {"atoms": "Ge2–O11", "group": "O(P)", "length_ang": 1.817, "bond_order": 0.61, "charge": -0.94, "hydrogen_bonds_accepted": 0, "angle_from_the_leaving_atom": 92}], "other_changing_bonds": [{"atoms": "O1–H30", "length_ang": 1.191, "bond_order": 0.44}, {"atoms": "O13–H30", "length_ang": 1.232, "bond_order": 0.4}]}], "net_reaction": {"about": "That bond's reaction with the neutral reagent, between separate molecules in the continuum with no explicit water, each at 1 mol/L but for water, which is pure. Against eight measured equilibria, ωB97M-V's net reactions are 28 kJ/mol (109%) too favourable for the four in which HF replaces a borate's OH, and 6 (47%) off on average for the rest.", "smiles": "O=P(O)(O)O + [OH][Ge]([OH])([OH])[O][SiH3] >> O=P(O)(O)[O][Ge]([OH])([OH])[OH] + O[SiH3]", "free_energy_at_25_C_kJ_per_mol": {"ωB97M-V": 6.5, "PBE0-D3(BJ)": 6.0, "r²SCAN-D4": 6.7, "LC-ωPBE-D3(BJ)": 7.1, "CCSD(T)": 7.7, "ωB97M-V in C-PCM": 9.4}, "energy_without_thermal_terms_by_ωB97M-V_kJ_per_mol": -1.8}, "other_saddles_or_held_points": {"about": "These are the structures' own B3LYP-D4 energies, with no thermal terms, above the reactants' complex. None is on the paths above.", "list": [{"between": ["intermediate 3", "an adduct"], "is_a_saddle": true, "energy_kJ_per_mol": 29.8, "changing_bonds_ang": ["O–H 1.17", "O–H 1.55", "O–H 1.02", "O–H 1.25"]}, {"between": ["the products' complex", "an adduct"], "is_a_saddle": true, "energy_kJ_per_mol": 41.1, "changing_bonds_ang": ["O–H 1.10", "Ge–O 2.77", "O–H 1.35"]}]}, "starts_in_the_search": 9390, "series": ["Ge–OSiH₃, with OH or F on the centre, in which what changes is the number of F groups on the centre", "Ge(OH)₃–OSiH₃ with each etchant"], "structures_ang": {"the separate cluster": ["O 1.865 -1.162 -1.121", "Ge 0.266 -0.451 -0.840", "O -0.191 0.815 -1.991", "O -1.086 -1.580 -1.021", "O 0.420 0.152 0.808", "Si -0.483 0.978 1.921", "H 1.944 -1.561 -2.004", "H 0.478 1.516 -2.065", "H -0.996 -2.368 -0.460", "H -0.630 2.396 1.510", "H 0.240 0.899 3.210", "H -1.827 0.366 2.054"], "the reactants' complex": ["O 0.125 -1.412 -0.205", "Ge -0.574 -0.881 1.338", "O -1.837 0.346 1.127", "O 0.647 -0.236 2.446", "O -1.347 -2.280 2.084", "Si -2.005 -3.704 1.552", "O -0.923 2.782 -2.758", "P -0.055 1.841 -1.867", "O 1.405 2.251 -2.223", "O -0.347 2.273 -0.373", "O -0.354 0.389 -2.083", "O 3.163 1.270 -0.688", "O 2.846 -1.434 -0.299", "O 2.931 -1.606 2.434", "O 1.530 2.103 1.392", "O -3.439 2.277 -2.634", "O -3.037 -0.169 -1.495", "H -0.047 -0.744 -0.931", "H -1.476 1.128 0.656", "H 1.476 -0.799 2.490", "H -2.905 -3.460 0.399", "H -0.933 -4.645 1.146", "H -2.771 -4.274 2.683", "H -1.937 2.609 -2.723", "H 2.846 -2.524 2.733", "H 0.419 2.248 0.301", "H 2.771 1.587 0.157", "H 2.151 1.810 -1.642", "H 3.104 0.285 -0.630", "H 3.191 -2.094 -0.919", "H 3.036 -1.661 1.453", "H 1.859 -1.519 -0.325", "H 1.249 1.305 1.909", "H 1.615 2.834 2.023", "H -3.436 1.399 -2.167", "H -3.894 2.889 -2.035", "H -2.104 -0.109 -1.798", "H -2.945 -0.079 -0.528"], "saddle 1": ["O 0.182 0.691 2.006", "Ge 1.714 0.322 1.189", "O 2.931 0.415 2.497", "O 2.062 -1.300 0.538", "O 2.167 1.604 0.024", "Si 3.661 2.229 -0.372", "O -0.124 -0.092 -0.502", "P -0.492 0.722 -1.734", "O 0.323 0.161 -2.972", "O 0.007 2.218 -1.488", "O -1.948 0.775 -2.094", "O 2.441 -1.185 -2.221", "O -2.992 -1.753 -2.217", "O -3.419 0.992 0.283", "O -1.521 -2.194 -0.130", "O -3.019 -1.323 1.692", "O -1.248 -0.915 3.751", "H -0.519 0.646 1.327", "H 2.812 1.188 3.073", "H 2.785 -1.718 1.038", "H 3.468 2.987 -1.627", "H 4.143 3.130 0.701", "H 4.633 1.128 -0.573", "H -1.560 -0.377 4.494", "H 1.169 -0.331 -2.711", "H 0.833 2.208 -0.942", "H 2.364 -1.258 -1.241", "H 3.277 -0.720 -2.377", "H -2.723 -2.197 -3.037", "H -2.675 -0.818 -2.305", "H -2.958 0.926 -0.586", "H -4.338 1.211 0.068", "H -0.886 -1.395 -0.259", "H -2.109 -2.159 -0.963", "H -3.215 -0.448 1.272", "H -2.452 -1.136 2.482", "H -0.632 -0.331 3.253", "H -2.144 -1.901 0.664"], "intermediate 1": ["O 0.017 0.760 1.738", "Ge 1.411 0.558 0.614", "O 2.064 2.005 -0.261", "O 1.979 -1.060 0.046", "O 2.645 0.639 1.984", "Si 2.541 1.076 3.558", "O 0.107 0.369 -0.860", "P -0.393 1.179 -2.065", "O 0.202 0.497 -3.356", "O 0.212 2.639 -1.960", "O -1.884 1.261 -2.172", "O 2.156 -1.100 -2.712", "O -2.925 -1.212 -2.823", "O -2.606 0.934 0.501", "O -1.131 -2.191 -1.010", "O -2.498 -1.608 1.029", "O -0.832 -1.501 2.988", "H -0.831 0.882 1.261", "H 2.716 2.484 0.274", "H 2.734 -1.348 0.584", "H 3.917 1.092 4.117", "H 1.953 2.432 3.725", "H 1.728 0.118 4.353", "H -0.385 -0.686 2.645", "H 1.001 -0.104 -3.159", "H 1.020 2.634 -1.364", "H 2.155 -1.116 -1.723", "H 3.035 -0.779 -2.963", "H -2.756 -1.382 -3.762", "H -2.622 -0.284 -2.673", "H -2.491 1.098 -0.466", "H -3.346 1.487 0.792", "H -0.521 -1.424 -0.968", "H -1.755 -1.954 -1.744", "H -2.649 -0.618 0.853", "H -1.863 -1.648 1.835", "H -0.161 -2.201 2.945", "H -1.945 -1.928 0.199"], "saddle 2": ["O 0.772 -1.550 1.898", "Ge -0.161 -1.437 0.358", "O 0.599 -3.001 -0.281", "O -1.883 -1.948 0.236", "O -0.866 0.257 1.089", "Si -2.112 0.538 2.160", "O 0.151 1.508 -2.579", "P 0.940 1.017 -1.318", "O 2.407 1.071 -1.630", "O 0.519 1.828 -0.069", "O 0.483 -0.469 -1.053", "O 3.821 -0.211 0.044", "O 3.293 -2.692 -0.336", "O -1.711 3.534 -0.097", "O 2.423 0.632 2.038", "O -2.340 1.881 -2.222", "O -3.495 -0.466 -1.451", "H 1.330 -2.344 1.896", "H 0.309 -3.208 -1.183", "H -1.951 -2.885 -0.009", "H -3.398 0.680 1.440", "H -2.186 -0.591 3.113", "H -1.798 1.796 2.874", "H -0.870 1.629 -2.451", "H -0.825 3.112 -0.091", "H -0.235 1.116 0.608", "H 3.308 0.297 -0.698", "H 3.614 -1.212 -0.080", "H 3.346 0.097 0.901", "H 2.310 -2.848 -0.320", "H -1.555 4.451 -0.368", "H 3.661 -3.268 0.352", "H 1.895 1.302 1.566", "H 1.804 -0.135 2.119", "H -2.298 2.491 -1.448", "H -2.762 1.044 -1.899", "H -3.624 -1.009 -2.244", "H -2.916 -1.008 -0.864"], "intermediate 2": ["O 0.381 -1.475 1.794", "Ge -0.393 -1.379 0.173", "O 0.381 -2.954 -0.392", "O -2.117 -1.825 -0.064", "O -1.149 0.364 0.904", "Si -1.820 0.671 2.414", "O 0.060 1.243 -3.035", "P 0.647 1.085 -1.582", "O 2.136 1.279 -1.668", "O -0.096 1.998 -0.611", "O 0.343 -0.415 -1.168", "O 3.531 -0.096 -0.053", "O 3.071 -2.583 -0.564", "O 1.354 2.902 1.545", "O 2.360 0.435 2.133", "O -2.520 1.345 -3.218", "O -3.740 0.106 -1.145", "H 0.842 -2.323 1.902", "H 0.102 -3.196 -1.289", "H -2.196 -2.722 -0.428", "H -2.755 1.806 2.248", "H -2.534 -0.553 2.828", "H -0.765 1.023 3.388", "H -0.956 1.282 -3.088", "H 0.819 2.670 0.750", "H -0.785 1.161 0.315", "H 2.994 0.456 -0.743", "H 3.356 -1.086 -0.247", "H 3.091 0.117 0.867", "H 2.097 -2.770 -0.488", "H 0.719 3.260 2.183", "H 3.502 -3.178 0.069", "H 1.962 1.333 1.992", "H 1.605 -0.198 2.101", "H -2.815 2.267 -3.173", "H -2.969 0.889 -2.456", "H -4.561 -0.326 -1.425", "H -3.183 -0.616 -0.768"], "saddle 3": ["O 0.449 -2.595 -0.225", "Ge -0.552 -1.234 0.408", "O -0.010 -0.996 2.086", "O -2.208 -1.759 0.057", "O -1.992 0.687 1.221", "Si -2.298 1.101 2.800", "O -0.770 0.980 -2.819", "P -0.110 1.366 -1.435", "O 1.257 1.944 -1.695", "O -1.045 2.234 -0.619", "O 0.114 -0.020 -0.691", "O 2.984 0.918 -0.119", "O 3.058 -1.641 -0.565", "O 0.006 -2.947 -2.965", "O 1.759 1.249 2.082", "O 0.256 3.449 1.466", "O -2.139 -1.229 -2.838", "H 0.349 -3.425 0.268", "H 0.561 -1.731 2.370", "H -2.822 -1.087 0.404", "H -3.281 2.214 2.833", "H -2.875 -0.099 3.445", "H -1.075 1.524 3.520", "H -1.356 0.147 -2.813", "H 0.754 -2.553 -3.439", "H -1.731 1.390 0.549", "H 2.517 1.035 0.805", "H 2.335 1.344 -0.800", "H 3.011 -0.083 -0.314", "H 2.162 -2.041 -0.472", "H 0.239 -2.866 -2.013", "H 3.334 -1.839 -1.473", "H 1.119 0.509 2.161", "H 1.209 2.058 1.912", "H 0.814 4.171 1.140", "H -0.213 3.103 0.667", "H -1.401 -1.873 -2.984", "H -2.409 -1.404 -1.915"], "the products' complex": ["O -1.113 -2.709 -0.121", "Ge 0.260 -1.588 -0.041", "O 0.690 -1.426 1.652", "O 1.615 -2.145 -1.029", "O -2.461 1.730 1.626", "Si -2.551 0.456 2.680", "O -1.066 1.971 -1.922", "P 0.005 1.446 -0.891", "O 1.373 1.545 -1.529", "O -0.131 2.137 0.447", "O -0.412 -0.082 -0.722", "O 3.297 1.128 0.119", "O 4.067 -1.281 -0.191", "O 1.988 -0.583 -3.133", "O 1.653 1.089 2.127", "O -3.414 1.337 -1.006", "O -3.516 -1.429 -0.995", "H -0.952 -3.451 -0.728", "H 1.073 -0.540 1.880", "H 1.697 -1.625 -1.888", "H -3.860 0.566 3.365", "H -2.479 -0.843 1.967", "H -1.452 0.515 3.676", "H -2.022 1.760 -1.627", "H 1.344 -0.654 -3.854", "H -1.568 1.918 1.211", "H 2.785 1.141 0.996", "H 2.574 1.304 -0.594", "H 3.640 0.159 -0.006", "H 3.214 -1.726 -0.423", "H 1.761 0.256 -2.661", "H 4.349 -1.675 0.649", "H 0.937 1.593 1.649", "H 1.773 1.501 2.996", "H -3.452 0.349 -1.046", "H -3.252 1.529 -0.057", "H -3.710 -1.810 -1.865", "H -2.684 -1.865 -0.709"], "saddle 4": ["O 0.177 -1.442 2.268", "Ge -0.717 -1.132 0.740", "O -2.259 -1.943 0.367", "O 0.318 -2.342 -0.222", "O -1.710 0.380 1.749", "Si -3.026 0.448 2.776", "O -1.748 1.714 -1.453", "P -0.392 1.667 -0.648", "O 0.759 2.249 -1.401", "O -0.686 2.307 0.722", "O -0.101 0.137 -0.384", "O 1.802 2.364 2.052", "O 2.698 -1.344 -0.434", "O 0.284 -1.662 -2.979", "O 2.669 -0.228 1.836", "O 2.303 0.280 -2.401", "O -1.912 -0.102 -3.289", "H -0.180 -0.917 3.002", "H -3.046 -1.404 0.541", "H 0.257 -3.253 0.104", "H -3.354 1.876 2.983", "H -4.164 -0.264 2.146", "H -2.685 -0.205 4.061", "H -1.811 1.037 -2.214", "H 1.012 -1.009 -2.927", "H -1.263 1.376 1.370", "H 0.922 2.421 1.616", "H 2.345 3.028 1.599", "H 2.414 0.730 1.853", "H 1.798 -1.825 -0.377", "H 0.220 -2.004 -2.061", "H 2.611 -0.674 -1.199", "H 1.858 -0.694 2.141", "H 2.758 -0.813 0.462", "H 3.053 0.611 -2.917", "H 1.795 1.074 -2.081", "H -1.889 0.243 -4.195", "H -1.109 -0.687 -3.207"], "intermediate 3": ["O 0.641 0.372 2.131", "Ge 1.587 0.022 0.371", "O 1.866 -1.653 0.922", "O 2.641 1.364 0.886", "O 2.425 -0.217 -1.276", "Si 3.179 -1.568 -1.846", "O -0.797 -1.462 -1.669", "P -1.044 0.068 -1.411", "O -2.428 0.380 -0.941", "O 0.017 0.569 -0.389", "O -0.778 0.760 -2.784", "O -3.551 -0.325 1.442", "O 1.626 1.559 -3.113", "O -0.523 2.723 2.223", "O -2.561 2.808 0.410", "O -0.554 -2.903 0.484", "O -1.353 -1.365 2.524", "H -0.090 -0.286 2.315", "H 1.075 -2.224 0.781", "H 3.296 1.541 0.191", "H 2.260 -2.729 -1.945", "H 3.662 -1.233 -3.210", "H 4.346 -1.946 -1.010", "H -0.770 -2.056 -0.848", "H 0.185 1.070 -2.974", "H -1.243 2.781 1.542", "H -3.162 -0.085 0.564", "H -3.834 0.518 1.827", "H 2.043 0.944 -2.452", "H 2.011 1.322 -3.971", "H 0.206 1.284 2.164", "H 0.106 3.423 1.991", "H -2.538 1.983 -0.128", "H -2.466 3.529 -0.230", "H -0.954 -2.468 1.283", "H -0.811 -3.837 0.503", "H -2.215 -0.958 2.224", "H -1.502 -1.705 3.419"], "saddle 5": ["O 0.389 -2.102 0.150", "Ge -0.653 -0.674 1.040", "O 0.371 -0.776 2.517", "O -2.179 -1.586 0.810", "O -1.544 0.808 1.726", "Si -2.297 1.015 3.178", "O -1.546 1.668 -1.840", "P -0.237 1.703 -0.987", "O 0.959 2.114 -1.773", "O -0.481 2.697 0.218", "O -0.048 0.284 -0.381", "O 3.088 1.089 -0.023", "O 2.485 -1.373 -0.819", "O -0.563 -2.077 -2.596", "O 1.860 1.609 2.404", "O 1.580 -0.303 -3.144", "O -2.729 -0.576 -1.903", "H 0.488 -2.929 0.649", "H 1.005 -1.510 2.480", "H -2.008 -2.486 0.489", "H -3.477 1.890 2.971", "H -2.740 -0.287 3.736", "H -1.385 1.668 4.151", "H -2.059 0.762 -1.856", "H 0.128 -1.453 -2.906", "H -0.977 2.206 0.936", "H 2.689 1.289 0.859", "H 2.501 1.542 -0.662", "H 2.749 -0.492 -0.409", "H 1.442 -1.757 -0.289", "H -0.296 -2.267 -1.674", "H 2.232 -1.112 -1.744", "H 1.349 0.782 2.547", "H 1.190 2.260 2.141", "H 2.094 -0.228 -3.962", "H 1.441 0.615 -2.819", "H -1.991 -1.152 -2.241", "H -2.829 -0.863 -0.973"]}, "run_times": ["search by a learned potential (OrbMol-v2) plus a model of solvation (38 atoms): 1,309 s on 32 vCPUs (Intel Xeon).", "convergence of saddles, with the descents to their ends, by B3LYP-D4 in C-PCM water, in PySCF, 7 runs (38 atoms): 1,172 to 2,297 s each on 16 vCPUs (AMD EPYC, Intel Xeon).", "relaxation of the lowest candidates by B3LYP-D4 in C-PCM water, in PySCF, 6 runs (38 atoms): 166 to 1,161 s each on 16 vCPUs (AMD EPYC).", "vibrations by B3LYP-D4 in C-PCM water, in PySCF, 20 runs (38 atoms): 1,007 to 2,046 s each on 32 vCPUs (AMD EPYC, Intel Xeon).", "def2-TZVPD single points in PySCF, in four functionals in SMD water, and in ωB97M-V also in C-PCM and a vacuum, 13 runs (38 atoms): 741 to 1,334 s each on 16 vCPUs (AMD EPYC, Intel Xeon).", "search by a learned potential (OrbMol-v2) plus a model of solvation, 5 runs (12 to 26 atoms): 72 to 1,265 s each on 16 vCPUs (AMD EPYC).", "relaxation of the lowest candidates by B3LYP-D4 in C-PCM water, in PySCF, 3 runs (6 to 12 atoms): 17 to 307 s each on 4 vCPUs (AMD EPYC, Intel Xeon).", "vibrations by B3LYP-D4 in C-PCM water, in PySCF, 3 runs (6 to 12 atoms): 21 to 275 s each on 4 vCPUs (AMD EPYC).", "relaxation of the lowest candidates by B3LYP-D4 in C-PCM water, in PySCF, 3 runs (14 to 26 atoms): 247 to 778 s each on 8 vCPUs (AMD EPYC, Intel Xeon).", "vibrations by B3LYP-D4 in C-PCM water, in PySCF, 3 runs (14 to 26 atoms): 235 to 778 s each on 16 vCPUs (AMD EPYC, Intel Xeon).", "def2-TZVPD single points in PySCF, in four functionals in SMD water, and in ωB97M-V also in C-PCM and a vacuum, 6 runs (6 to 26 atoms): 39 to 909 s each on 4 vCPUs (AMD EPYC).", "search by a learned potential (OrbMol-v2) plus a model of solvation, 2 runs (6 to 8 atoms): 18 to 161 s each on 4 vCPUs (AMD EPYC)."]}